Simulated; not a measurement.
{"formula": "V2Te3", "space_group": "R-3c", "property": "band gap", "method": {"name": "HSE06, without phonons or spin–orbit coupling", "program": "dft", "known_error": "In our tests HSE06 left no gap in two magnets that are measured to have one of about 1 eV or more."}, "notes": ["The calculation keeps the crystal's symmetry, so it could miss a gap that needs orbitals or charges to order, or atoms to pair.", "The remaining notes are on the crystal's structure and ground state.", "r²SCAN can give a metal moments that are too large, or that the real one lacks, and can choose the wrong order.", "r²SCAN's large moments on V made several metals' volumes over 5% too large in our tests."], "caution": "The crystal's structure or ground state is in some doubt; see the notes after the results.", "values": {"band_gap_eV": 0.0}, "structure": {"cell": {"a": 6.935, "c": 18.14}, "sites": [["V", "12c", 0, 0, 0.1656], ["Te", "18e", 0.3316, 0, 0.25]], "relaxed_in": "r²SCAN", "starting_structure": "a calculated one, made by putting other elements into a structure from the Materials Project or the Crystallography Open Database and relaxing it with the learned potential PET-OMat"}, "ground_state": {"method": "r²SCAN", "program": "dft", "energy_above_hull_meV_per_atom": 27, "band_gap_eV": 0.0, "band_gap_with_spin_orbit_eV": 0.0, "magnetic_order": "ferromagnetic"}, "notes_on_the_results": {"notes": ["Neither spin has a gap at the Fermi level in HSE06.", "The remaining notes are on the crystal's structure and ground state.", "The search of magnetic orders also led to another form, with space group C2/c and 25.11 Å³ per atom, which is 7 meV per atom lower.", "Another structure of this formula, one built by analogy in space group P-1, lies 23 meV per atom below the crystal."]}, "run_times": {"this_property": ["HSE06 single point with band energies, 2 runs (10 atoms, 4×4×4 k-mesh, bands at 5 k-points, spin-polarised): 77 to 98 s each on 16 vCPUs (AMD EPYC).", "PBEsol+U single point, 2 runs (10 atoms, 16 k-points, spin-polarised): 3 to 6 s each on 4 vCPUs.", "PBEsol+U search for the lowest filling of the orbitals (10 atoms, 16 k-points, spin-polarised, light settings): 48 s on 4 vCPUs (Intel Xeon Platinum 8488C).", "Together these used 50 vCPU-minutes."]}}